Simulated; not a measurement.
{"formula": "AlBO3", "space_group": "R-3c", "property": "electric field gradients and quadrupole couplings", "method": {"name": "r²SCAN", "program": "dft", "known_error": "In our tests on 74 crystals, 83 quadrupole couplings of various elements lay typically 10% from the measured ones, and within 25% four times in five, though small ones can be far off."}, "notes": ["The gradients are for atoms at rest. Vzz is the tensor's principal value of largest size. A coupling is the size of eQVzz/h, for the isotope's tabulated quadrupole moment Q (Stone, IAEA, INDC(NDS)-0833, 2021).", "The remaining notes are on the crystal's structure and ground state.", "The gap in r²SCAN is typically 20 to 30% too narrow, by our tests."], "values": {"sites": {"Al": {"Vzz_1e21_V_per_m2": -0.6, "asymmetry": 0.0, "Vzz_axis": "along c", "isotope": "27Al", "quadrupole_coupling_size_MHz": 2.14, "highest_NQR_line_MHz": 0.641}, "B": {"Vzz_1e21_V_per_m2": 2.96, "asymmetry": 0.0, "isotope": "11B", "quadrupole_coupling_size_MHz": 2.91, "highest_NQR_line_MHz": 1.45}, "O": {"Vzz_1e21_V_per_m2": -8.33, "asymmetry": 0.43, "isotope": "17O", "quadrupole_coupling_size_MHz": 5.16, "highest_NQR_line_MHz": 1.5}}}, "structure": {"cell": {"a": 4.465, "c": 13.753}, "sites": [["Al", "6b", 0, 0, 0], ["B", "6a", 0, 0, 0.25], ["O", "18e", 0.3085, 0, 0.25]], "relaxed_in": "r²SCAN", "starting_structure": "a measured one from the Crystallography Open Database"}, "ground_state": {"method": "r²SCAN", "program": "dft", "energy_above_hull_meV_per_atom": 2, "magnetic_order": "none"}, "notes_on_the_results": {"notes": ["By Löwdin's projections, Al's p orbital along the axis of Vzz holds 0.42 electrons, and the two across it 0.38 each on average. These counts move charge from anions to cations, so they compare only between sites with like neighbours, and to about 0.03 electron. In our tests an imbalance of under 0.2 electron followed the gradient poorly."]}, "run_times": {"this_property": ["r²SCAN single point with electric field gradients (10 atoms, 675 k-points): 7 s on 4 vCPUs (AMD EPYC).", "r²SCAN single point (10 atoms, 675 k-points): 9 s on 4 vCPUs (AMD EPYC).", "Together these used 64 vCPU-seconds."]}}